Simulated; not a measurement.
{"formula": "PdCrO2", "space_group": "R-3m", "property": "relaxed structure and ground state", "method": {"name": "revPBE", "program": "dft", "in_general": "The crystal is relaxed with density functional theory in a plane-wave PAW code, using revPBE, a GGA functional, with spin. DFT starts from a learned potential's guess (PET-MAD or PET-OMat) where that lies near the starting structure, and from the starting structure too where the guess goes far. A few collinear magnetic orders are tried wherever a moment survives, and the relaxation keeps the starting symmetry unless such an order lowers it. All this is at 0 K, for perfectly ordered crystals, without zero-point energy, spin–orbit coupling, a Hubbard U or long-range dispersion forces.", "caveats": ["The ground state's runs didn't search the filling of the open d or f shell, so a state of lower energy, perhaps with a gap, may have been missed."]}, "caution": "Some of these results are doubtful; see the notes after them.", "structure": {"cell": {"a": 2.96, "c": 18.394}, "sites": [["Pd", "3a", 0, 0, 0], ["Cr", "3b", 0, 0, 0.5], ["O", "6c", 0, 0, 0.111]], "relaxed_in": "revPBE", "starting_structure": "a calculated one from the Materials Project", "before_relaxation": {"space_group": "R-3m", "cell": {"a": 2.944, "c": 18.058}, "sites": [["Pd", "3a", 0, 0, 0], ["Cr", "3b", 0, 0, 0.5], ["O", "6c", 0, 0, 0.1113]]}}, "values": {"volume_Å3_per_atom": 11.63, "density_g_per_cm3": 6.8, "formation_energy_eV_per_atom": -1.259, "band_gap_eV": 0.0, "magnetic_order": "antiferromagnetic", "net_spin_moment_μB_per_formula_unit": 0.0, "largest_atomic_spin_moment_μB": 2.27}, "notes_on_the_results": {"notes": ["Relaxed PdCrO₂: space group R-3m, 4 atoms in the primitive cell, 11.63 Å³ per atom, 6.80 g/cm³", "Neighbours: Pd has 2 O at 2.04 Å (180° apart) and 6 Pd at 2.96 Å. Cr has 6 O at 1.99 Å [CrO₆ octahedron, angles 84 to 96°]. O has 3 Cr at 1.99 Å and 1 Pd at 2.04 Å. The shortest Cr–Cr distance is 2.96 Å and Pd–Cr 3.51 Å.", "Formation energy: −1.259 eV per atom, from fcc Pd (space group Fm-3m, ferromagnetic in revPBE, unlike the real metal), antiferromagnetic bcc Cr (space group Im-3m) and O₂ molecules.", "Magnetism: antiferromagnetic, with no net moment. Spins are opposed in 2/3 of the Cr–Cr pairs at 2.96 Å. The spins form (110) layers 1.5 Å apart, two up and two down. The moments within atomic spheres, whose radii are about 0.4 of each atom's shortest bond and so grow with it, are Cr ±2.27 μB.", "This is the lowest state found from 11 collinear starts. On the structure relaxed from parallel spins, rougher runs with fewer k-points give the states these energies in meV per Cr, by the share of Cr–Cr pairs that are opposed: this order (2/3 at 3.00 Å, 1/3 at 5.19 Å and 1/3 at 6.31 Å), −36; 2/3 at 3.00 Å, 1/3 at 5.19 Å and 2/3 at 6.31 Å, −34; 2/3 at 3.00 Å, 2/3 at 5.19 Å and 1/3 at 6.31 Å, −23; 1/3 at 3.00 Å, 2/3 at 5.19 Å and 1/6 at 6.31 Å, −19.5; parallel, 0. With each relaxed and with the full k-points, this state lies 48 meV per Cr below parallel spins. The list leaves out further states, from −17.5 up.", "By our own fit to the orders' energies, the Cr–Cr pairs at 3.00 Å favour opposed spins, yet this order has 1/3 of them parallel. So a non-collinear order, which this search leaves out, is likely to be lower on the undistorted crystal, although this order's distortion can make up for that.", "This order strains the crystal by up to 0.5% and shifts atoms by up to 0.03 Å, which is averaged out in the structure above.", "Band gap (revPBE): none, so it is a metal. Its electrons could fill whole bands, but these overlap the next by at least 0.70 eV. The density of states at the Fermi level, averaged over about 0.1 eV, is 0.16 per eV per atom."]}, "run_times": {"this_calculation": ["revPBE single point, 14 runs: from 3 s (4 atoms, 256 k-points, spin-polarised) to 10 s (16 atoms, 128 k-points, spin-polarised, light settings) on 4 vCPUs (AMD EPYC), summing to 77 s.", "revPBE single point, 4 runs (spin-polarised): from 10 s (16 atoms, 400 k-points, light settings) to 2.2 min (16 atoms, 1,568 k-points) on 16 vCPUs, summing to 3.3 min.", "revPBE relaxation (4 atoms, 1,024 k-points, spin-polarised, 6 steps): 8 s on 4 vCPUs (AMD EPYC).", "revPBE relaxation, 4 runs (spin-polarised): from 7 s (8 atoms, 378 k-points, 5 steps) to 18 s (16 atoms, 192 k-points, 7 steps) on 16 vCPUs (AMD EPYC), summing to 53 s.", "revPBE single point with band energies, 3 runs (16 atoms, 1,568 k-points, spin-polarised): from 27 s (bands at 65 k-points) to 55 s (bands at 348 k-points) on 16 vCPUs (AMD EPYC), summing to 1.9 min.", "Together these used 1.7 vCPU-hours."]}}